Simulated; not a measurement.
{"material": "amorphous B₆₃H₃₇ at 1.766 g/cm³", "family": "covalent amorphous films", "design": {"base": "B", "second": "H", "second_percent": 37, "third": null, "third_percent": 0, "fourth": null, "fourth_percent": 0, "packing": 90}, "nominal_atomic_percent": {"B": 63.0, "H": 37.0}, "method": "One cell of this glass, which learned potentials quenched from the melt and DFT then relaxed. One cell's values scatter about the glass's. Springs hindered gas molecules from forming while it was hot, and where there is Si they also hinder any O from bonding to C or H. The density is an input. So fast a quench leaves far more dangling bonds than a real film has, and the composition may really crystallise or unmix. VASP then calculated the cells in r²SCAN+rVV10 at one k-point, without spin. A cell counts as relaxed if no force is over 0.15 eV/Å. A learned potential proposes how the ions follow a strain or a field, and directions in which it slides are pinned. That can leave one cell's modulus a fifth too high. The moduli are Voigt's averages, an upper bound. Neighbours are counted within 0.4 Å of the sum of their covalent radii but not across four-membered rings, and their means are over the atoms other than hydrogen. The mean bond length averages each kind of bond's median, and leaves out bonds to hydrogen. The formation energy is from the elements' crystals and molecules, whose runs had their own cutoff and k-meshes, with no correction. The electrons' responses are plain r²SCAN's. The spectrum is of independent electrons on a finer mesh, with the empty bands raised by HSE06's shift. The index is at 633 nm, from ε∞ in a finite field, with that spectrum's dispersion. A defect's absorption can pull a cell's index below √ε∞.", "check_against_measurements": {"summary": "Against measurements on deposited films, at their measured densities, this method's mean error, and its root-mean-square error in a change, were: Young's modulus 15% high and 31% (9 cases, and 4 with no value); index 31% high and 76% (10 cases, and 7 with no value); dielectric constant κ 4% low and 23% (13 cases, and 1 with no value). Over amorphous materials of all sorts, they were 1% high and 2% for 50 bond lengths, and 1% high and 13% for 53 coordination numbers. The index did no better than predicting no change. No formation energy or thermal conductivity was compared.", "properties": {"Young's modulus": {"bar": "missed, with an error in a change of 31%, against a bar of 22% and 143% for predicting no change", "least_change_taken_as_resolved": "37%"}, "dielectric constant κ": {"bar": "missed, with an error in a change of 23%, against a bar of 15% and 40% for predicting no change", "least_change_taken_as_resolved": "27%"}, "mean bond length": {"bar": "missed, with an error in a change of 2.7% among films, against a bar of 2% and 22% for predicting no change", "least_change_taken_as_resolved": "4%"}, "mean coordination number": {"bar": "missed, with an error in a change of 13% (15% among films), against a bar of 10% and 69% for predicting no change", "least_change_taken_as_resolved": "17%"}}, "failed": {"refractive index": "an error in a change of 76%, against a bar of 3.5% and 18% for predicting no change"}}, "atoms_in_the_cell": {"B": 84, "H": 50}, "density_g_per_cm3": 1.766, "youngs_modulus_gpa": 138.842, "mean_coordination": 6.31, "mean_bond_length_angstrom": 1.788, "formation_energy_ev_per_atom": 0.081, "pressure_gpa": 9.264, "bulk_modulus_gpa": 102.922, "shear_modulus_gpa": 54.441, "hse06_gap_between_levels_at_gamma_ev": 0.46, "failures": ["It gave no response to a field. Its ε∞ was very uneven or far too large, as a level in the gap can make it, and is left out."], "structure_from_the_learned_potential": {"cubic_cell_side_angstrom": 9.659, "positions_angstrom": {"B": [[4.225, 1.408, 8.648], [1.26, 5.166, 7.187], [5.753, 2.457, 3.274], [9.365, 8.01, 9.5], [1.013, 6.823, 6.9], [8.349, 4.037, 3.964], [4.043, 8.197, 2.59], [4.739, 8.162, 8.696], [7.266, 0.235, 4.186], [7.063, 2.344, 2.07], [2.713, 9.046, 3.479], [0.305, 7.401, 4.074], [1.593, 4.826, 9.066], [0.857, 6.788, 2.571], [1.225, 8.782, 4.531], [1.351, 5.876, 4.107], [2.73, 8.254, 5.086], [9.535, 0.221, 2.214], [5.874, 5.285, 0.175], [8.503, 3.103, 2.555], [2.152, 9.075, 8.456], [6.169, 8.1, 9.656], [1.129, 0.466, 7.615], [1.751, 5.192, 2.469], [5.653, 0.954, 4.156], [1.575, 2.038, 7.253], [2.339, 9.513, 0.566], [5.023, 7.577, 7.119], [2.297, 3.353, 0.075], [1.39, 6.485, 9.605], [3.801, 0.895, 0.598], [4.959, 5.827, 7.062], [1.251, 4.167, 1.21], [0.138, 6.73, 1.022], [7.692, 7.356, 9.233], [6.627, 0.891, 2.77], [2.49, 8.297, 1.804], [6.55, 8.038, 7.939], [8.491, 3.124, 5.391], [1.23, 3.107, 8.476], [7.411, 5.637, 9.333], [0.132, 5.163, 0.325], [9.117, 8.246, 1.719], [6.414, 6.676, 6.741], [6.344, 5.184, 7.968], [9.262, 5.809, 7.069], [0.025, 4.546, 8.28], [3.034, 2.671, 8.119], [2.968, 5.161, 3.685], [7.682, 6.4, 7.833], [3.361, 5.455, 2.041], [0.84, 0.913, 0.958], [1.423, 7.243, 5.35], [6.557, 0.955, 5.569], [2.238, 6.313, 8.158], [2.916, 0.817, 7.532], [6.618, 6.668, 0.821], [3.688, 9.464, 8.937], [4.842, 6.798, 0.185], [4.212, 6.455, 3.206], [9.027, 9.6, 0.568], [3.913, 6.712, 8.142], [0.93, 8.599, 2.87], [2.116, 6.602, 1.408], [8.377, 1.234, 3.04], [6.834, 3.732, 4.838], [8.434, 4.386, 9.441], [0.756, 9.605, 9.207], [1.198, 7.692, 8.363], [6.953, 3.773, 3.015], [3.767, 7.008, 1.474], [9.221, 7.484, 7.633], [0.262, 1.652, 8.52], [5.64, 2.378, 5.119], [7.094, 2.466, 6.047], [3.007, 6.558, 4.77], [3.743, 2.532, 0.175], [2.401, 1.816, 1.231], [4.101, 7.869, 4.222], [8.289, 1.379, 5.147], [9.278, 2.518, 3.988], [9.28, 3.585, 1.149], [0.87, 2.53, 0.448], [4.705, 5.364, 8.677]], "H": [[4.607, 0.441, 4.156], [4.065, 4.432, 8.901], [2.896, 0.553, 3.445], [3.1, 8.77, 6.059], [8.761, 1.737, 8.321], [6.783, 6.659, 1.987], [9.067, 0.739, 5.753], [6.273, 4.718, 5.153], [4.998, 8.809, 2.311], [5.31, 6.057, 3.418], [3.546, 3.399, 7.347], [3.481, 5.946, 5.658], [1.433, 2.357, 6.127], [2.476, 2.081, 2.383], [0.79, 5.021, 4.689], [0.801, 2.388, 4.02], [8.785, 5.496, 6.041], [8.039, 0.472, 0.207], [8.809, 8.363, 6.968], [4.623, 3.14, 0.65], [5.316, 1.525, 8.204], [3.416, 0.688, 6.477], [4.581, 0.656, 1.436], [6.285, 0.259, 6.464], [7.025, 9.027, 7.527], [6.785, 2.335, 0.911], [9.198, 3.482, 6.251], [4.609, 2.742, 5.577], [1.723, 4.457, 6.376], [6.21, 9.117, 0.581], [3.922, 4.576, 1.521], [0.533, 9.633, 6.745], [3.299, 4.137, 4.184], [4.716, 2.871, 2.877], [8.112, 7.919, 2.238], [8.805, 7.266, 4.241], [6.593, 4.101, 7.587], [6.343, 0.134, 1.926], [6.848, 6.721, 5.638], [4.596, 5.011, 6.3], [5.749, 4.317, 0.817], [6.474, 4.744, 2.572], [7.047, 2.575, 7.221], [8.675, 5.165, 3.959], [4.765, 8.432, 6.378], [0.774, 0.08, 5.018], [8.638, 3.765, 8.255], [5.129, 8.13, 4.707], [7.502, 8.736, 4.234], [8.245, 3.237, 0.282]]}}, "structure_relaxed_by_dft": {"cubic_cell_side_angstrom": 9.659, "positions_angstrom": {"B": [[4.241, 1.424, 8.623], [1.258, 5.153, 7.183], [5.757, 2.598, 3.356], [9.413, 7.961, 9.475], [1.014, 6.824, 6.872], [8.393, 4.003, 3.983], [4.089, 8.214, 2.573], [4.698, 8.16, 8.64], [7.213, 0.217, 4.166], [7.04, 2.385, 2.066], [2.745, 9.059, 3.465], [0.335, 7.438, 4.115], [1.59, 4.82, 9.111], [0.786, 6.828, 2.579], [1.281, 8.843, 4.532], [1.35, 5.903, 4.141], [2.783, 8.297, 5.117], [9.503, 0.19, 2.217], [5.859, 5.258, 0.187], [8.512, 3.077, 2.548], [2.147, 9.064, 8.426], [6.177, 8.116, 9.58], [1.133, 0.48, 7.594], [1.718, 5.254, 2.502], [5.567, 0.987, 4.136], [1.577, 2.04, 7.251], [2.366, 9.492, 0.524], [5.016, 7.553, 7.067], [2.32, 3.348, 0.108], [1.291, 6.558, 9.593], [3.798, 0.886, 0.61], [4.936, 5.748, 7.012], [1.276, 4.184, 1.242], [0.099, 6.704, 1.05], [7.715, 7.347, 9.157], [6.541, 0.925, 2.774], [2.527, 8.325, 1.766], [6.591, 7.979, 7.854], [8.479, 3.072, 5.414], [1.282, 3.11, 8.487], [7.391, 5.586, 9.307], [0.113, 5.124, 0.355], [9.135, 8.185, 1.8], [6.386, 6.605, 6.686], [6.352, 5.143, 7.909], [9.27, 5.78, 7.055], [0.031, 4.519, 8.296], [3.037, 2.684, 8.14], [2.96, 5.225, 3.718], [7.69, 6.351, 7.793], [3.353, 5.474, 2.071], [0.835, 0.903, 0.97], [1.481, 7.268, 5.35], [6.468, 0.935, 5.574], [2.222, 6.293, 8.177], [2.929, 0.816, 7.511], [6.583, 6.697, 0.786], [3.695, 9.502, 8.903], [4.831, 6.816, 0.158], [4.223, 6.476, 3.225], [9.049, 9.547, 0.583], [3.883, 6.678, 8.146], [0.973, 8.609, 2.889], [2.081, 6.636, 1.437], [8.334, 1.206, 3.077], [6.77, 3.688, 4.793], [8.43, 4.342, 9.469], [0.795, 9.594, 9.236], [1.209, 7.705, 8.314], [6.978, 3.834, 3.016], [3.732, 7.041, 1.449], [9.214, 7.461, 7.641], [0.277, 1.662, 8.551], [5.581, 2.361, 5.171], [7.087, 2.4, 6.068], [3.055, 6.592, 4.804], [3.771, 2.514, 0.176], [2.428, 1.835, 1.226], [4.124, 7.949, 4.188], [8.251, 1.316, 5.121], [9.278, 2.478, 3.988], [9.298, 3.527, 1.15], [0.901, 2.523, 0.495], [4.708, 5.322, 8.636]], "H": [[4.497, 0.539, 4.075], [4.124, 4.397, 9.016], [2.898, 0.57, 3.417], [3.141, 8.706, 6.148], [8.778, 1.74, 8.345], [6.737, 6.713, 1.954], [9.001, 0.674, 5.756], [6.285, 4.702, 5.155], [5.106, 8.778, 2.339], [5.323, 6.068, 3.428], [3.534, 3.462, 7.404], [3.49, 6.076, 5.789], [1.403, 2.379, 6.133], [2.505, 2.121, 2.373], [0.77, 5.045, 4.712], [0.802, 2.363, 4.042], [8.82, 5.432, 6.017], [8.063, 0.396, 0.17], [8.796, 8.321, 6.947], [4.64, 3.133, 0.665], [5.333, 1.556, 8.174], [3.42, 0.72, 6.442], [4.55, 0.666, 1.479], [6.152, 0.131, 6.365], [7.077, 8.969, 7.439], [6.752, 2.348, 0.908], [9.179, 3.427, 6.287], [4.565, 2.7, 5.681], [1.747, 4.438, 6.389], [6.217, 9.163, 0.457], [3.884, 4.604, 1.505], [0.518, 9.606, 6.759], [3.26, 4.194, 4.233], [4.713, 2.999, 2.936], [8.098, 7.881, 2.266], [8.83, 7.322, 4.306], [6.571, 4.046, 7.547], [6.275, 0.321, 1.8], [6.874, 6.646, 5.6], [4.582, 4.902, 6.268], [5.712, 4.333, 0.89], [6.621, 4.843, 2.54], [7.157, 2.462, 7.254], [8.728, 5.132, 3.935], [4.779, 8.415, 6.329], [0.873, 0.169, 5.007], [8.643, 3.765, 8.253], [5.149, 8.231, 4.703], [7.384, 8.704, 4.168], [8.223, 3.204, 0.282]]}}, "run_times": ["melt and quenches on learned NEPs in LAMMPS, and an anneal on PET-MAD-S 1.6, 6 runs (134 to 136 atoms): 7,493 to 7,758 s each on 4 vCPUs (AMD EPYC).", "r²SCAN+rVV10 relaxation in VASP, 5 runs (134 to 136 atoms): 579 to 1,141 s each on 16 vCPUs (AMD EPYC, Intel Xeon).", "r²SCAN response to a field in VASP, 3 runs (134 to 136 atoms): 540 to 1,240 s each on 16 vCPUs (AMD EPYC).", "r²SCAN+rVV10 force constants in VASP, 3 runs (134 to 136 atoms): 637 to 758 s each on 16 vCPUs (AMD EPYC, Intel Xeon).", "r²SCAN+rVV10 elastic constants in VASP, 5 runs (134 to 136 atoms): 800 to 1,317 s each on 16 vCPUs (AMD EPYC, Intel Xeon).", "HSE06 levels in VASP, 3 runs (134 to 136 atoms): 43 to 61 s each on 16 vCPUs (AMD EPYC).", "r²SCAN optical spectrum in VASP, 3 runs (134 to 136 atoms): 177 to 408 s each on 16 vCPUs (AMD EPYC)."]}